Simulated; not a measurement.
{"material": "amorphous Zr₀.₈Sm₀.₂O₁.₃₈N₀.₃₅ on 4H-SiC", "family": "amorphous insulators on GaN and silicon carbide", "design": {"channel": "4H-SiC", "host": "Zr", "guest": "Sm", "share": 0.2, "nitrogen": 0.2}, "what": "one cell of amorphous Zr₀.₈Sm₀.₂O₁.₃₈N₀.₃₅", "formula": "Sm7Zr30N13O51", "method": "Quenched from the melt with the learned potential PET-MAD, which also gave the vibrations, and relaxed with its cell in r²SCAN (our DFT code). The gap with vibrations is from one snapshot, so its difference from the gap at rest is noisy. A gap is at Γ. It passes over one filled level for every 20 anions, and up to as many empty ones that are spread over fewer than ten atoms. The optical permittivity is from r²SCAN in VASP.", "check_against_measurements": {"summary": "Barriers for holes were compared with 18 photoemission values from three groups, mostly of simple oxides on GaN. A change of insulator within one group's values was 0.63 eV off, against 1.03 eV for predicting no change, but among the metal oxides alone it was hardly better than predicting no change. Barriers for electrons failed the same check (1.6 eV off, no better than no change), and oxynitrides, the interface's own dipole and the other properties are unchecked.", "properties": {"barrier for holes": {"bar": "missed, with an error in a change of 0.63 eV, where 0.5 was allowed and predicting no change gives 1.03", "least_change_taken_as_resolved": "0.65 eV"}}, "failed": {"barrier for electrons": "an error in a change of 1.63 eV, against a bar of 0.50 and 1.60 for predicting no change"}}, "known_limit": "Against 12 measured cases on GaN and SiC, ten of this method's conduction edges were within about 0.8 eV, as often high as low. MgO's was about 3 eV too low, and that of an oxide of Al and Ti 1.5 eV too high. So a change in the barrier for electrons between insulators was no better than predicting none. Where our DFT code holds a lanthanide's 4f shell in the core, it uses pslibrary's PAW files with an added f projector. That projector was set by agreement with VASP, so a repeat in VASP isn't wholly independent.", "caveats": ["The learned potential treated Sm as Y. DFT has Sm with its 4f shell in the core, so the edges leave out any 4f levels.", "By our own rule, a cell is partly crystallised if its cations' strongest Bragg peak is over half a perfect crystal's. Glassy ones have 0.15 to 0.4 of it, and some lie between.", "The hybrid's gaps of these glasses can miss those of real films by about 2 eV either way. Silica's is 9.9 eV against a measured 8.9 (Afanas'ev and Stesmans, 2000), and MgO's barriers on GaN are 2.3 eV for holes and 0.1 for electrons, against a measured 1.2 and 2.8 (Supardan and colleagues, 2019)."], "quench_ps": 13.8, "partly_crystallised": false, "density_g_cm3": 5.746, "optical_permittivity_zz": 5.144, "gap_ev": {"r2scan": 2.96, "hse06": 3.748, "dielectric_dependent_pbe0": 4.063, "dielectric_dependent_pbe0_with_vibrations": 3.785}, "cations": {"Sm": {"anions_around": 7.143, "median_bond_angstrom": 2.4}, "Zr": {"anions_around": 6.2, "median_bond_angstrom": 2.153}}, "largest_force_left_ev_angstrom": 0.056, "structure_from_learned_potential": {"lattice_angstrom": [[11.121, 0.0, 0.0], [0.0, 11.121, 0.0], [0.0, 0.0, 11.121]], "sites_fractional": [["O", 0.964, 0.3175, 0.8803], ["Zr", 0.7815, 0.4697, 0.2182], ["Zr", 0.7178, 0.1466, 0.748], ["Zr", 0.0066, 0.6814, 0.7526], ["O", 0.8572, 0.4666, 0.3896], ["O", 0.5295, 0.969, 0.5098], ["O", 0.1271, 0.9047, 0.0262], ["Zr", 0.8991, 0.1746, 0.524], ["Sm", 0.2383, 0.5525, 0.4103], ["Zr", 0.4121, 0.3704, 0.6898], ["O", 0.5151, 0.3519, 0.5149], ["N", 0.8102, 0.7508, 0.3841], ["Zr", 0.7067, 0.7721, 0.2349], ["Zr", 0.9575, 0.966, 0.9766], ["O", 0.7336, 0.1399, 0.1197], ["O", 0.7308, 0.5607, 0.8616], ["O", 0.544, 0.1946, 0.6865], ["O", 0.6047, 0.7605, 0.6395], ["Zr", 0.5284, 0.6016, 0.416], ["N", 0.9229, 0.821, 0.8517], ["Zr", 0.5115, 0.1486, 0.5136], ["Sm", 0.4457, 0.9322, 0.3127], ["O", 0.4079, 0.7285, 0.7799], ["O", 0.6705, 0.3452, 0.3066], ["N", 0.239, 0.5027, 0.0488], ["Zr", 0.1084, 0.8536, 0.4737], ["O", 0.2937, 0.7411, 0.0141], ["Zr", 0.5821, 0.6697, 0.802], ["O", 0.2882, 0.9593, 0.1982], ["Zr", 0.4071, 0.109, 0.8135], ["N", 0.9489, 0.3821, 0.1436], ["O", 0.5854, 0.0602, 0.8563], ["Zr", 0.3092, 0.3401, 0.9935], ["O", 0.9784, 0.9924, 0.5101], ["O", 0.7518, 0.9711, 0.3323], ["N", 0.9188, 0.1688, 0.3312], ["O", 0.9076, 0.123, 0.7034], ["Zr", 0.0527, 0.5247, 0.0582], ["O", 0.9324, 0.5429, 0.6569], ["O", 0.1753, 0.6813, 0.8046], ["N", 0.496, 0.5863, 0.9695], ["Zr", 0.316, 0.6038, 0.8872], ["Zr", 0.6992, 0.3768, 0.5001], ["O", 0.0568, 0.2506, 0.5762], ["O", 0.7507, 0.9753, 0.653], ["O", 0.0708, 0.0147, 0.8218], ["Sm", 0.4132, 0.2928, 0.2725], ["O", 0.228, 0.1916, 0.9196], ["O", 0.8226, 0.08, 0.9123], ["Sm", 0.2302, 0.8733, 0.8459], ["O", 0.2826, 0.4296, 0.5618], ["N", 0.8077, 0.3266, 0.6382], ["Zr", 0.8526, 0.4339, 0.7863], ["N", 0.9616, 0.5779, 0.9065], ["O", 0.1634, 0.3565, 0.3527], ["O", 0.3453, 0.1696, 0.4216], ["O", 0.2483, 0.2336, 0.1549], ["N", 0.4607, 0.3828, 0.0969], ["O", 0.4085, 0.4831, 0.3219], ["Zr", 0.9351, 0.9386, 0.694], ["N", 0.8413, 0.881, 0.1031], ["O", 0.8708, 0.7709, 0.6111], ["O", 0.6664, 0.7876, 0.917], ["O", 0.3212, 0.6902, 0.2582], ["O", 0.0965, 0.8396, 0.6593], ["Zr", 0.7085, 0.1582, 0.3025], ["Zr", 0.5796, 0.4169, 0.9455], ["Zr", 0.8412, 0.2488, 0.0158], ["Zr", 0.9232, 0.9831, 0.2551], ["N", 0.7032, 0.1737, 0.4903], ["Sm", 0.0925, 0.2034, 0.7738], ["Zr", 0.4226, 0.5679, 0.141], ["O", 0.6763, 0.5601, 0.5094], ["Zr", 0.2002, 0.7877, 0.1612], ["O", 0.8068, 0.6329, 0.1364], ["Zr", 0.224, 0.2669, 0.5162], ["O", 0.2888, 0.4365, 0.8205], ["O", 0.5296, 0.1241, 0.304], ["Sm", 0.4144, 0.8247, 0.5996], ["O", 0.7258, 0.2974, 0.8665], ["O", 0.0735, 0.6696, 0.4593], ["Zr", 0.0505, 0.2594, 0.2351], ["N", 0.3024, 0.2138, 0.6774], ["O", 0.573, 0.8823, 0.1672], ["O", 0.3471, 0.0048, 0.9563], ["O", 0.723, 0.3882, 0.066], ["O", 0.6009, 0.6016, 0.2362], ["O", 0.3488, 0.9666, 0.7187], ["Zr", 0.2168, 0.0676, 0.0712], ["O", 0.5397, 0.4863, 0.7562], ["O", 0.5692, 0.7802, 0.3895], ["O", 0.0662, 0.6649, 0.1599], ["Zr", 0.8898, 0.6241, 0.4822], ["Zr", 0.8243, 0.7045, 0.9653], ["Sm", 0.6585, 0.9728, 0.0134], ["N", 0.0169, 0.1079, 0.1089], ["O", 0.2798, 0.8782, 0.4554], ["O", 0.4557, 0.2915, 0.8772], ["O", 0.3851, 0.6447, 0.5114], ["O", 0.0683, 0.8855, 0.293], ["Zr", 0.707, 0.8542, 0.5193]]}, "structure_after_r2scan": {"lattice_angstrom": [[10.786, -0.146, -0.073], [-0.146, 11.285, -0.024], [-0.073, -0.024, 11.369]], "sites_fractional": [["O", 0.9654, 0.328, 0.8837], ["Zr", 0.7744, 0.4721, 0.2212], ["Zr", 0.7225, 0.1555, 0.7504], ["Zr", 0.0044, 0.6853, 0.7496], ["O", 0.854, 0.4643, 0.3904], ["O", 0.5248, 0.9597, 0.5102], ["O", 0.1284, 0.9119, 0.0305], ["Zr", 0.9002, 0.1562, 0.5146], ["Sm", 0.2242, 0.5554, 0.3987], ["Zr", 0.4025, 0.3774, 0.6897], ["O", 0.5103, 0.3399, 0.5088], ["N", 0.8224, 0.7553, 0.3963], ["Zr", 0.7252, 0.7714, 0.2394], ["Zr", 0.9574, 0.9751, 0.9733], ["O", 0.738, 0.1392, 0.1189], ["O", 0.7301, 0.5592, 0.8763], ["O", 0.5449, 0.1826, 0.6803], ["O", 0.5979, 0.7534, 0.6386], ["Zr", 0.5317, 0.605, 0.4128], ["N", 0.9305, 0.8261, 0.8541], ["Zr", 0.5085, 0.1386, 0.512], ["Sm", 0.4469, 0.9133, 0.3129], ["O", 0.4071, 0.7366, 0.7951], ["O", 0.661, 0.3385, 0.3026], ["N", 0.2388, 0.4994, 0.0511], ["Zr", 0.0829, 0.8423, 0.4705], ["O", 0.2565, 0.7295, 0.0075], ["Zr", 0.5781, 0.6692, 0.8043], ["O", 0.2875, 0.9621, 0.1977], ["Zr", 0.4096, 0.1155, 0.814], ["N", 0.9543, 0.3812, 0.1446], ["O", 0.5871, 0.0748, 0.8603], ["Zr", 0.3104, 0.3403, 0.9928], ["O", 0.9638, 0.9853, 0.5095], ["O", 0.7558, 0.9716, 0.3135], ["N", 0.9297, 0.1672, 0.3279], ["O", 0.9106, 0.1259, 0.6971], ["Zr", 0.0511, 0.5328, 0.0748], ["O", 0.9205, 0.5447, 0.6657], ["O", 0.1851, 0.6777, 0.7662], ["N", 0.4861, 0.5875, 0.9646], ["Zr", 0.2978, 0.6017, 0.8857], ["Zr", 0.6986, 0.369, 0.5016], ["O", 0.0519, 0.2536, 0.5659], ["O", 0.7463, 0.9772, 0.6557], ["O", 0.0703, 0.0217, 0.8242], ["Sm", 0.421, 0.2999, 0.2787], ["O", 0.2413, 0.1841, 0.9169], ["O", 0.8269, 0.0886, 0.9096], ["Sm", 0.2257, 0.873, 0.848], ["O", 0.2794, 0.4319, 0.5604], ["N", 0.7883, 0.3261, 0.653], ["Zr", 0.8468, 0.4348, 0.7919], ["N", 0.9773, 0.5936, 0.9152], ["O", 0.1827, 0.3528, 0.3447], ["O", 0.3406, 0.1613, 0.425], ["O", 0.2537, 0.2346, 0.1477], ["N", 0.4644, 0.3887, 0.0947], ["O", 0.409, 0.4977, 0.3119], ["Zr", 0.935, 0.942, 0.7002], ["N", 0.8461, 0.8776, 0.0969], ["O", 0.8646, 0.7696, 0.6223], ["O", 0.6709, 0.7868, 0.9131], ["O", 0.3468, 0.7167, 0.2406], ["O", 0.0937, 0.8497, 0.6568], ["Zr", 0.7064, 0.1557, 0.2954], ["Zr", 0.5829, 0.4229, 0.9464], ["Zr", 0.8432, 0.2532, 0.0175], ["Zr", 0.9283, 0.9929, 0.2435], ["N", 0.7079, 0.1731, 0.4812], ["Sm", 0.0951, 0.2161, 0.7703], ["Zr", 0.4168, 0.5705, 0.1321], ["O", 0.6759, 0.5525, 0.5117], ["Zr", 0.1969, 0.7947, 0.1657], ["O", 0.8343, 0.6305, 0.138], ["Zr", 0.2238, 0.2677, 0.5112], ["O", 0.274, 0.432, 0.8221], ["O", 0.5269, 0.1151, 0.3041], ["Sm", 0.3955, 0.8205, 0.6051], ["O", 0.7229, 0.3013, 0.8739], ["O", 0.0632, 0.6615, 0.4796], ["Zr", 0.0599, 0.2601, 0.2284], ["N", 0.2997, 0.2193, 0.673], ["O", 0.5785, 0.8595, 0.1671], ["O", 0.3655, 0.0039, 0.9626], ["O", 0.7244, 0.389, 0.0705], ["O", 0.6245, 0.5962, 0.2409], ["O", 0.3468, 0.9751, 0.7224], ["Zr", 0.2294, 0.0677, 0.0688], ["O", 0.5368, 0.4941, 0.7517], ["O", 0.5842, 0.7752, 0.3894], ["O", 0.0988, 0.642, 0.2082], ["Zr", 0.8742, 0.6167, 0.4917], ["Zr", 0.8318, 0.7103, 0.971], ["Sm", 0.6453, 0.966, 0.0124], ["N", 0.0183, 0.1132, 0.1043], ["O", 0.2604, 0.86, 0.4491], ["O", 0.457, 0.301, 0.8722], ["O", 0.3839, 0.6438, 0.5013], ["O", 0.0616, 0.883, 0.2892], ["Zr", 0.7058, 0.8501, 0.531]]}, "run_times": ["r²SCAN and HSE06 on the channel's crystal in our DFT code (8 atoms): 8 s on 16 vCPUs (Intel Xeon).", "melt, quench and vibrations of the glass with PET-MAD, 6 runs (101 atoms): 1,404 to 2,249 s each on 4 vCPUs (AMD EPYC, Intel Xeon).", "r²SCAN relaxation of the glass in our DFT code, 6 runs (101 atoms): 191 to 884 s each on 16 vCPUs (AMD EPYC, Intel Xeon).", "levels of the glass in our DFT code, once with HSE06 and twice with dielectric-dependent PBE0, 6 runs (101 atoms): 217 to 870 s each on 16 vCPUs (AMD EPYC, Intel Xeon).", "melt and quench of the insulator on the channel with PET-MAD, 10 runs (274 atoms): 856 to 3,423 s each on 16 vCPUs (AMD EPYC, Intel Xeon).", "r²SCAN relaxation of the stack in our DFT code, 10 runs (370 atoms): 209 to 352 s each on 16 vCPUs (AMD EPYC)."]}